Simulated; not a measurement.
{"formula": "Fe2Pd8Au", "space_group": "Immm", "property": "orbital make-up of the electronic states", "method": {"name": "r²SCAN, with Löwdin's projections of the states", "program": "our DFT code", "known_error": "In our tests on 61 crystals, our DFT code and VASP agreed within 0.05 eV on a centre and 1 point on a share nine times in ten, but another choice of orbitals often changes a share by 10 to 60% of itself, and typically moves a centre by 0.1 eV, or by 0.3 for an early metal's d and 0.7 for a metal's p."}, "notes": ["Our DFT code projects the states on free atoms' orbitals, made orthogonal by Löwdin's method, and our own script averages over energy, so counts and shares are approximate.", "A shell's centre is the mean energy of the middle 80% of its filled states, over all its element's atoms, and its marks are the means around their 10% and 90% points. Its count includes its share of the bonds, so a formally empty shell has one too.", "Energies are from the Fermi level, and states are counted down to −12 eV. A shell may have gaps between its marks, so its centre is a mean and needn't be a level. Weight in a distant band can pull a mark far out, and the centre too.", "Densities of states are of both spins, and are converged to about 5%, except beside narrow peaks and in dips. Those at the Fermi level are averaged over about 0.1 eV, so beside a steep edge they take in its tail.", "The rest of the states lies in shells that aren't named, such as most elements' outer s, or in no orbital, as between the atoms. Most metals' empty p shells aren't projected on, so their neighbours' counts and shares take in part of that weight.", "These states are calculated without spin–orbit coupling, which would split Au 5d.", "The remaining notes are on the crystal's structure and ground state.", "r²SCAN puts the magnetic metals Cr, Fe and Co too low in energy beside many of their compounds, so one that has been made can seem unstable, most of all where that element is among its competing phases.", "r²SCAN can give a metal moments that are too large, or that the real one lacks, and can choose the wrong order."], "structure": {"cell": {"a": 4.058, "b": 6.96, "c": 11.884}, "sites": [["Fe", "4i", 0, 0, 0.1928], ["Pd", "4g", 0, 0.1936, 0], ["Pd", "4j", 0.5, 0, 0.3451], ["Pd", "8l", 0, 0.2824, 0.3403], ["Au", "2c", 0.5, 0.5, 0]], "relaxed_in": "r²SCAN", "starting_structure": "a calculated one from the Alexandria database"}, "values": {"filled_shells": {"Fe 3d": {"electrons_per_atom": 6.3, "centre_eV": -4.08, "lower_mark_eV": -5.5, "upper_mark_eV": -1.4}, "Pd 4d": {"electrons_per_atom": 9.4, "centre_eV": -2.64, "lower_mark_eV": -4.9, "upper_mark_eV": -0.8}, "Au 5d": {"electrons_per_atom": 9.7, "centre_eV": -4.3, "lower_mark_eV": -5.6, "upper_mark_eV": -1.5}}, "states_at_the_fermi_level_per_eV_per_atom": 0.46, "mean_states_per_eV_per_atom_in_ranges_from_the_fermi_level": {"−1.5 to 0 eV": 1.38, "−0.3 to 0 eV": 0.54, "0 to 0.3 eV": 0.5, "0 to 1.5 eV": 0.71}, "shares_at_the_fermi_level_percent": {"Pd 4d": 50, "Fe 3d": 21, "Au 5d": 3, "the rest": 25}, "states_at_the_fermi_level_per_eV_per_atom_of_its_element": {"Fe 3d": 0.54, "Pd 4d": 0.32, "Au 5d": 0.17}}, "ground_state": {"method": "r²SCAN", "program": "our DFT code", "energy_above_hull_meV_per_atom": 67, "magnetic_order": "ferromagnetic"}, "notes_on_the_results": {"notes": ["Within 1.5 eV of the Fermi level the density of states, per eV and atom and averaged over about 0.1 eV, is highest (1.96) at the lower end of that range. Within 1.5 eV of the Fermi level it is lowest (0.37) at the upper end of that range.", "The remaining notes are on the crystal's structure and ground state.", "Another structure of this formula, one from Alexandria in space group C2/m, lies 60 meV per atom below the crystal."]}, "run_times": {"this_property": ["Our DFT code, r²SCAN single point with density of states (11 atoms, 9×9×9 k-mesh, 17×17×17 k-mesh for the density of states, spin-polarised): 4.0 min on 16 vCPUs (Intel Xeon)."]}}